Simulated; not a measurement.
{"formula": "VRuPt2", "space_group": "P4/mmm", "property": "orbital make-up of the electronic states", "method": {"name": "r²SCAN, with Löwdin's projections of the states", "program": "our DFT code", "known_error": "In our tests on 61 crystals, our DFT code and VASP agreed within 0.05 eV on a centre and 1 point on a share nine times in ten, but another choice of orbitals often changes a share by 10 to 60% of itself, and typically moves a centre by 0.1 eV, or by 0.3 for an early metal's d and 0.7 for a metal's p."}, "notes": ["Our DFT code projects the states on free atoms' orbitals, made orthogonal by Löwdin's method, and our own script averages over energy, so counts and shares are approximate.", "A shell's centre is the mean energy of the middle 80% of its filled states, over all its element's atoms, and its marks are the means around their 10% and 90% points. Its count includes its share of the bonds, so a formally empty shell has one too.", "Energies are from the Fermi level, and states are counted down to −12 eV, or −17 for V 3d. A shell may have gaps between its marks, so its centre is a mean and needn't be a level. Weight in a distant band can pull a mark far out, and the centre too.", "Densities of states are of both spins, and are converged to about 5%, except beside narrow peaks and in dips. Those at the Fermi level are averaged over about 0.1 eV, so beside a steep edge they take in its tail.", "The rest of the states lies in shells that aren't named, such as most elements' outer s, or in no orbital, as between the atoms. Most metals' empty p shells aren't projected on, so their neighbours' counts and shares take in part of that weight.", "These states are calculated without spin–orbit coupling, which would split Pt 5d.", "The remaining notes are on the crystal's structure and ground state.", "r²SCAN can give a metal moments that are too large, or that the real one lacks, and can choose the wrong order."], "values": {"filled_shells": {"V 3d": {"electrons_per_atom": 3.8, "centre_eV": -2.38, "lower_mark_eV": -5.7, "upper_mark_eV": -0.4}, "Ru 4d": {"electrons_per_atom": 7.3, "centre_eV": -2.8, "lower_mark_eV": -5.9, "upper_mark_eV": -0.7}, "Pt 5d": {"electrons_per_atom": 8.8, "centre_eV": -4.35, "lower_mark_eV": -6.4, "upper_mark_eV": -1.7}}, "states_at_the_fermi_level_per_eV_per_atom": 0.69, "mean_states_per_eV_per_atom_in_ranges_from_the_fermi_level": {"−1.5 to 0 eV": 0.85, "−0.3 to 0 eV": 0.7, "0 to 0.3 eV": 0.84, "0 to 1.5 eV": 1.17}, "shares_at_the_fermi_level_percent": {"Ru 4d": 34, "Pt 5d": 33, "V 3d": 28, "the rest": 5}, "states_at_the_fermi_level_per_eV_per_atom_of_its_element": {"V 3d": 0.76, "Ru 4d": 0.95, "Pt 5d": 0.46}}, "structure": {"cell": {"a": 3.794, "c": 3.955}, "sites": [["V", "1a", 0, 0, 0], ["Ru", "1c", 0.5, 0.5, 0], ["Pt", "2e", 0, 0.5, 0.5]], "relaxed_in": "r²SCAN", "starting_structure": "a calculated one from the Alexandria database"}, "ground_state": {"method": "r²SCAN", "program": "our DFT code", "energy_above_hull_meV_per_atom": 28, "magnetic_order": "ferrimagnetic"}, "notes_on_the_results": {"notes": ["Within 1.5 eV of the Fermi level the density of states, per eV and atom and averaged over about 0.1 eV, is highest (1.92) at +1.25 eV. Within 1.5 eV of the Fermi level it is lowest (0.69) at −0.05 eV."]}, "run_times": {"this_property": ["Our DFT code, r²SCAN single point with density of states (4 atoms, 9×9×9 k-mesh, 17×17×17 k-mesh for the density of states, spin-polarised): 48 s on 4 vCPUs (AMD EPYC)."]}}